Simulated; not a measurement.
{"formula": "Na3Li2ReO6", "space_group": "C2/m", "property": "relaxed structure and formation energy", "method": {"name": "r²SCAN", "program": "dft", "known_error": "On oxides and halides in our tests, it missed measured formation enthalpies by 0.07 eV per atom and volumes by 1% on average. Its competing phases and elements may have used any of our builds. Put on one zero, their energies agreed within 0.13 meV per atom in nine of ten, but about one magnetic run in fifty ended in another state."}, "notes": ["A learned potential took the relaxation's first steps, and DFT finished it. No distortion of lower symmetry was looked for, except any that an order of spins or orbitals brings, so the crystal may be unstable against one.", "The values with spin–orbit coupling rest on a further run, with no atom moved. All the others leave it out.", "The hull is built from a list of measured and predicted phases of these elements, in the same method. Most of those were relaxed by a learned potential and then loosely by DFT, which in a few left the potential's cell as it was.", "In our tests the cohesive energies of 22 transition metals missed by 0.4 eV per atom on average, and a compound carries its elements' errors in proportion.", "A label such as Na1 counts that element's sites, in the structure's order.", "The formation energy is relative to bcc Na, bcc Li, hcp Re and O₂ molecules.", "Our list of phases has no other structure of this formula, so none was compared.", "The gap in r²SCAN is typically 20 to 30% too narrow, by our tests."], "values": {"formation_energy_eV_per_atom": -1.994, "energy_above_hull_meV_per_atom": 11, "cohesive_energy_eV_per_atom": 4.58, "band_gap_eV": 2.7, "gap_is_direct": false, "least_direct_gap_eV": 2.76, "density_g_per_cm3": 4.88, "volume_Å3_per_atom": 10.36, "magnetic_order": "none", "formation_energy_with_spin_orbit_eV_per_atom": -1.989, "band_gap_with_spin_orbit_eV": 2.61, "least_direct_gap_with_spin_orbit_eV": 2.67, "dimensions_of_bonding": 3, "is_polar": false, "nearest_neighbours_Å": {"Re–O": 1.88, "Li–O": 2.14, "Na–O": 2.27}, "neighbours": {"Na1": "6 O (4 at 2.27 and 2 at 2.48 Å) [NaO₆ octahedron, angles 73 to 107°]", "Na2": "6 O (2 at 2.28, 2 at 2.33 and 2 at 2.40 Å) [NaO₆ octahedron, angles 71 to 103°]", "Li": "6 O (4 at 2.14 and 2 at 2.15 Å) [LiO₆ octahedron, angles 76 to 97°]", "Re": "6 O (2 at 1.88 and 4 at 1.89 Å) [ReO₆ octahedron]", "O1": "1 Re at 1.88 Å, 2 Li at 2.15 Å and 3 Na (2 at 2.33 and 1 at 2.48 Å)", "O2": "1 Re at 1.89 Å, 2 Li at 2.14 Å and 3 Na (1 at 2.27, 1 at 2.28 and 1 at 2.40 Å)"}, "shortest_distances_of_other_pairs_Å": {"Na–Na": 2.92, "Li–Li": 3.02, "Li–Re": 3.03, "Na–Li": 3.09, "Na–Re": 3.15}, "lowest_mixture_of_other_formulas": [{"formula": "Na5ReO6", "space_group": "C2/m", "share_of_atoms": 0.6, "formation_energy_eV_per_atom": -1.912, "structure_is_from": "the Materials Project"}, {"formula": "Li5ReO6", "space_group": "C2/m", "share_of_atoms": 0.4, "formation_energy_eV_per_atom": -2.145, "structure_is_from": "the Materials Project"}], "energy_above_that_mixture_meV_per_atom": 11}, "structure": {"cell": {"a": 5.245, "b": 9.073, "c": 5.506, "beta": 108.42}, "sites": [["Na", "2a", 0, 0, 0], ["Na", "4g", 0, 0.3216, 0], ["Li", "4h", 0, 0.1663, 0.5], ["Re", "2d", 0, 0.5, 0.5], ["O", "4i", 0.2744, 0, 0.706], ["O", "8j", 0.2172, 0.3515, 0.705]], "relaxed_in": "r²SCAN", "before_relaxation": {"source": "a calculated one, made by putting other elements into a structure from the Materials Project or the Crystallography Open Database and relaxing it with the learned potential PET-OMat", "space_group": "C2/m", "cell": {"a": 5.356, "b": 9.172, "c": 5.617, "beta": 108.99}, "sites": [["Na", "2a", 0, 0, 0], ["Na", "4g", 0, 0.3234, 0], ["Li", "4h", 0, 0.1658, 0.5], ["Re", "2d", 0, 0.5, 0.5], ["O", "4i", 0.2737, 0, 0.7017], ["O", "8j", 0.216, 0.3511, 0.7061]]}}, "notes_on_the_results": {"notes": ["Through its 6 O, each Na shares edges with 6 Na, 4 Li and 2 Re, and corners with 4 Li and 2 Re. Through its 6 O, Li shares edges with 6 Na, 3 Li and 3 Re, and corners with 6 Na. Through its 6 O, Re shares edges with 6 Na and 6 Li, and corners with 6 Na.", "No moments survive from a start with parallel spins.", "The band gap is indirect, from a point near k = (0.33, 1, −0.12) to the zone-boundary point k = (0.5, 0.5, −0.5). The least direct gap lies at the zone-boundary point k = (0.5, 0.5, −0.5). Here k is in the reciprocal axes of the conventional cell."]}, "run_times": {"relaxation_and_ground_state": ["r²SCAN single point, 3 runs (12 atoms): from 7 s (84 k-points, spin-polarised) to 9 s (60 k-points) on 4 vCPUs, summing to 23 s.", "r²SCAN relaxation (12 atoms, 84 k-points, 6 steps): 7 s on 4 vCPUs (AMD EPYC).", "r²SCAN single point with band energies (12 atoms, 84 k-points, bands at 151 k-points): 6 s on 16 vCPUs (Intel Xeon).", "r²SCAN single point with band energies (12 atoms, 84 k-points, bands at 57 k-points): 6 s on 4 vCPUs (AMD EPYC).", "r²SCAN+SOC single point with band energies (12 atoms, 60 k-points, bands at 12 k-points): 6 s on 16 vCPUs (Intel Xeon).", "Together these used 5.6 vCPU-minutes."]}}